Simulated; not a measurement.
{"formula": "Y3IrAu2Zn3", "space_group": "P-62m", "property": "orbital make-up of the electronic states", "method": {"name": "r²SCAN, with Löwdin's projections of the states", "program": "our DFT code", "known_error": "In our tests on 61 crystals, our DFT code and VASP agreed within 0.05 eV on a centre and 1 point on a share nine times in ten, but another choice of orbitals often changes a share by 10 to 60% of itself, and typically moves a centre by 0.1 eV, or by 0.3 for an early metal's d and 0.7 for a metal's p."}, "notes": ["Our DFT code projects the states on free atoms' orbitals, made orthogonal by Löwdin's method, and our own script averages over energy, so counts and shares are approximate.", "A shell's centre is the mean energy of the middle 80% of its filled states, over all its element's atoms, and its marks are the means around their 10% and 90% points. Its count includes its share of the bonds, so a formally empty shell has one too.", "In our tests against measurement (in arXiv:1505.05245 and arXiv:2007.11150), r²SCAN put the d states of Zn and Cd 1.6 to 3.2 eV too high.", "Energies are from the Fermi level, and states are counted down to −12 eV, or −17 for Y 4d and Zn 3d. A shell may have gaps between its marks, so its centre is a mean and needn't be a level. Weight in a distant band can pull a mark far out, and the centre too.", "Densities of states are of both spins, and are converged to about 5%, except beside narrow peaks and in dips. Those at the Fermi level are averaged over about 0.1 eV, so beside a steep edge they take in its tail.", "The rest of the states lies in shells that aren't named, such as most elements' outer s, or in no orbital, as between the atoms. Most metals' empty p shells aren't projected on, so their neighbours' counts and shares take in part of that weight.", "The d shell of Y is wide enough to take in part of the neighbours' states, so its weight in the filled states and at the Fermi level can be too high.", "These states are calculated without spin–orbit coupling, which would split Au 5d and Ir 5d."], "structure": {"cell": {"a": 7.19, "c": 4.061}, "sites": [["Y", "3f", 0.3971, 0, 0], ["Ir", "1a", 0, 0, 0], ["Au", "2d", "1/3", "2/3", 0.5], ["Zn", "3g", 0.7675, 0, 0.5]], "relaxed_in": "r²SCAN", "starting_structure": "a calculated one from the Open Quantum Materials Database"}, "values": {"filled_shells": {"Y 4d": {"electrons_per_atom": 2.3, "centre_eV": -2.6, "lower_mark_eV": -6.0, "upper_mark_eV": -0.2}, "Ir 5d": {"electrons_per_atom": 8.4, "centre_eV": -2.49, "lower_mark_eV": -4.3, "upper_mark_eV": -1.3}, "Au 5d": {"electrons_per_atom": 9.6, "centre_eV": -5.35, "lower_mark_eV": -6.0, "upper_mark_eV": -4.6}, "Zn 3d": {"electrons_per_atom": 10.0, "centre_eV": -7.29, "lower_mark_eV": -7.5, "upper_mark_eV": -6.9}}, "states_at_the_fermi_level_per_eV_per_atom": 0.78, "mean_states_per_eV_per_atom_in_ranges_from_the_fermi_level": {"−1.5 to 0 eV": 0.47, "−0.3 to 0 eV": 0.68, "0 to 0.3 eV": 0.75, "0 to 1.5 eV": 0.59}, "shares_at_the_fermi_level_percent": {"Y 4d": 51, "Ir 5d": 8, "Au 5d": 2, "the rest": 39}, "states_at_the_fermi_level_per_eV_per_atom_of_its_element": {"Y 4d": 1.2, "Ir 5d": 0.53, "Au 5d": 0.071, "Zn 3d": 0.011}}, "ground_state": {"method": "r²SCAN", "program": "our DFT code", "energy_above_hull_meV_per_atom": 22, "magnetic_order": "none"}, "notes_on_the_results": {"notes": ["Within 1.5 eV of the Fermi level the density of states, per eV and atom and averaged over about 0.1 eV, is highest (0.94) at +0.55 eV. It stays above half of that from −0.33 to +0.93 eV. Within 1.5 eV of the Fermi level it is lowest (0.20) at the upper end of that range."]}, "run_times": {"this_property": ["Our DFT code, r²SCAN single point with density of states (9 atoms, 324 k-points, 1,936-point k-mesh for the density of states): 25 s on 16 vCPUs (AMD EPYC)."]}}